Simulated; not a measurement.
{"formula": "MnInAlS4", "space_group": "I-4", "property": "lattice thermal conductivity", "of": {"temperature_K": 300}, "method": {"name": "the phonons' Boltzmann equation with three-phonon, four-phonon and isotope scattering but none by spins, and wave-like tunnelling between branches, on forces from r²SCAN", "program": "The DFT code, phono3py 4.13 and FourPhonon 1.3, with our own scripts for the force constants", "known_error": "In our test of r²SCAN near 300 K on 44 crystals that are bonded in three dimensions, it lay typically 13% above single crystals' measured values and 50% above polycrystals', and one in ten was off by a factor of 2. None of those was a metal or a magnet, or held hydrogen."}, "notes": ["In and Al are ordered here on sites with like surroundings, over which a real sample may mix them at random. The conductivity is the ordered model's. Scattering by disorder is left out, so the disordered alloy's may be several times lower, above all where it mixes unlike masses.", "The conductivity is a mean over directions, for the perfect lattice as it is at 0 K, whether or not that survives to this temperature.", "The force constants were fitted to the forces in 100 randomly displaced supercells, with Born charges found by perturbation theory with PBEsol+U, on the crystal as relaxed in that, with a U of 3.9 eV on Mn.", "The strongest bonds set the cubic forces' share, which says little of a loosely held atom.", "The carriers' medians are weighted by the heat that each mode carries, and that of the free path needn't be the product of the other two. These medians follow whichever modes still carry the heat, so more scattering can raise them.", "Branches are counted from the lowest at each wavevector.", "The phonons' mesh has 1,210 wavevectors, and a listed mode's share of the heat is that of all its equivalent wavevectors together. The modes nearest Γ also stand for the longer waves that the mesh misses, so their shares, and those of the lowest frequencies, depend on the mesh.", "Tunnelling between branches is in the conductivity, and is left out of the shares of the heat and of the medians.", "The grains' walls are taken to scatter every phonon. The values by axis within one grain include tunnelling.", "The heat capacity and the diffusivity too are the vibrations' alone.", "Wavevectors q are in the reciprocal axes of the conventional cell.", "The remaining notes are on the crystal's structure and ground state.", "r²SCAN can choose the wrong magnetic order, or give one to a crystal that really has none."], "caution": "The crystal's structure or ground state is in some doubt; see the notes after the results.", "values": {"conductivity_W_per_m_K": 7.8, "conductivity_by_axis_W_per_m_K": {"a": 7.4, "b": 7.4, "c": 8.5}, "isotopically_pure_conductivity_W_per_m_K": 7.8, "conductivity_in_100_nm_grains_W_per_m_K": 3.6, "conductivity_by_axis_within_one_100_nm_grain_W_per_m_K": {"a": 3.4, "b": 3.4, "c": 3.8}, "frequency_below_which_heat_is_carried_in_100_nm_grains_cm-1": {"50%": 52, "90%": 104}, "percent_of_heat_by_the_lowest_three_branches_in_100_nm_grains": 78, "lattice_thermal_diffusivity_mm2_per_s": 4.9, "isochoric_heat_capacity_MJ_per_m3_K": 1.58, "heat_carriers": {"median_free_path_nm": 130, "median_speed_km_per_s": 2.4, "median_lifetime_ps": 46, "percent_of_heat_capacity_that_carries_half_the_heat": 0.74}, "frequency_below_which_heat_is_carried_cm-1": {"50%": 37, "90%": 84}, "percent_of_heat_by_frequency_cm-1": {"0 to 20": 16, "20 to 40": 39, "40 to 60": 26, "60 to 80": 8, "80 to 100": 5, "100 to 120": 3, "over 120": 3}, "percent_of_heat_by_branch": {"1": 32, "2": 30, "3": 26, "4": 4, "5": 3, "6": 2, "7 to 21": 3}, "modes_that_carry_the_most_heat": [{"branch": 2, "at": "q = (1/11, 0, 0)", "equivalent_wavevectors": 4, "frequency_cm-1": 16, "speed_km_per_s": 2.8, "lifetime_ps": 310, "percent_of_heat": 4.7}, {"branch": 3, "at": "q = (1/11, 0, 0)", "equivalent_wavevectors": 4, "frequency_cm-1": 22, "speed_km_per_s": 3.9, "lifetime_ps": 160, "percent_of_heat": 4.6}, {"branch": 3, "at": "q = (1/11, 0, 1/5)", "equivalent_wavevectors": 8, "frequency_cm-1": 37, "speed_km_per_s": 4.2, "lifetime_ps": 70, "percent_of_heat": 4.4}, {"branch": 1, "at": "q = (1/11, 0, 0)", "equivalent_wavevectors": 4, "frequency_cm-1": 15, "speed_km_per_s": 2.8, "lifetime_ps": 240, "percent_of_heat": 3.8}, {"branch": 3, "at": "q = (0, 0, 1/5)", "equivalent_wavevectors": 2, "frequency_cm-1": 25, "speed_km_per_s": 4.1, "lifetime_ps": 150, "percent_of_heat": 2.7}, {"branch": 1, "at": "q = (1/11, 0, 1/5)", "equivalent_wavevectors": 8, "frequency_cm-1": 16, "speed_km_per_s": 2.0, "lifetime_ps": 190, "percent_of_heat": 2.6}, {"branch": 2, "at": "q = (1/11, 0, 1/5)", "equivalent_wavevectors": 8, "frequency_cm-1": 26, "speed_km_per_s": 2.9, "lifetime_ps": 73, "percent_of_heat": 2.2}, {"branch": 2, "at": "q = (1/11, 1/11, 1/5)", "equivalent_wavevectors": 8, "frequency_cm-1": 23, "speed_km_per_s": 2.4, "lifetime_ps": 120, "percent_of_heat": 2.1}], "heat_capacity_weighted_anharmonic_linewidth_percent_of_frequency": 0.95, "cubic_forces_at_classical_thermal_displacements_percent_of_harmonic": 18, "four_phonon_percent_of_heat_carrying_phonons_scattering": 9, "tunnelling_percent_of_conductivity": 1}, "structure": {"cell": {"a": 5.441, "c": 10.973}, "sites": [["Mn", "2a", 0, 0, 0], ["In", "2c", 0, 0.5, 0.25], ["Al", "2b", 0, 0, 0.5], ["S", "8g", 0.223, 0.2518, 0.6218]], "relaxed_in": "r²SCAN", "starting_structure": "a calculated one, made by putting other elements into a structure from the Materials Project or the Crystallography Open Database and relaxing it with the learned potential PET-OMat"}, "ground_state": {"method": "r²SCAN", "program": "dft", "energy_above_hull_meV_per_atom": 24, "magnetic_order": "antiferromagnetic"}, "notes_on_the_results": {"notes": ["The forces are those of the antiferromagnetic state that was calculated, at 0 K. Its spins then have less symmetry than the crystal, so the fit averages the force constants over their domains, and misses the harmonic forces by 0.7%. Heat that the spins carry is left out, and so is their scattering of phonons. That scattering would lower the lattice's part, above all where the spins are disordered. In our test at 300 K, MnF₂, MnO and MnTe, and NiO and Fe₂O₃ with a U, came out at 0.7 to 1.4 times their measured conductivities, but Cr₂O₃ at 3.4 times.", "The conductivity would be 10% higher without four-phonon scattering, and unchanged in the relaxation-time approximation.", "Our own correction for the longest sound waves, which phono3py's mesh samples poorly, gives 15% of the conductivity.", "By the fitted force constants, the lowest optical mode at Γ is 92 cm⁻¹, moving the atoms mostly perpendicular to c, with 38% of its kinetic energy on Mn, 32% on In and 29% on S; and the lowest mode of the waves that double the cell, at q = (1/2, 0, 1/2), is 49 cm⁻¹, with 49% of its kinetic energy on In, 29% on S and 17% on Mn. A mode can be low because its atoms are heavy, so these shares needn't show which atom is held most loosely.", "A separate calculation of its harmonic spectrum, by frozen waves, found no imaginary mode at its own wavevectors.", "The remaining notes are on the crystal's structure and ground state.", "Without a U, the gap in r²SCAN of a compound with moments on an open d shell can be several times too narrow."]}, "run_times": {"this_property": ["Drawing of randomly displaced supercells: 1 s on 4 vCPUs (AMD EPYC).", "r²SCAN single point, 104 runs (spin-polarised): from 11 s (42 atoms, 6 k-points) to 46 s (70 atoms, 2×2×2 k-mesh) on 16 vCPUs (AMD EPYC), summing to 40 min.", "PBEsol+U single point, 2 runs (14 atoms, spin-polarised): 25 s (32 k-points) and 37 s (126 k-points) on 4 vCPUs (Intel Xeon).", "PBEsol+U relaxation (14 atoms, 32 k-points, spin-polarised, 5 steps): 37 s on 4 vCPUs (Intel Xeon 6975P-C).", "PBEsol+U single point with band energies, 2 runs (14 atoms, 126 k-points, spin-polarised): 27 s (bands at 15 k-points) and 91 s (bands at 130 k-points) on 4 vCPUs.", "PBEsol+U DFPT permittivity and Born charges with their ground state (14 atoms, 60 k-points, further k-points of its own for the field's response, spin-polarised): 52 s on 16 vCPUs (AMD EPYC).", "phono3py and FourPhonon, phonon Boltzmann transport with three-phonon scattering and randomly sampled four-phonon processes, after a fit of force constants to given forces (7 atoms, 1,210 three-phonon q-points): 3.4 min on 16 vCPUs (AMD EPYC).", "Together these used 12 vCPU-hours."]}}